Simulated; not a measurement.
{"formula": "Ba3AuIn", "space_group": "Fmmm", "property": "orbital make-up of the electronic states", "method": {"name": "r²SCAN, with Löwdin's projections of the states", "program": "our DFT code", "known_error": "In our tests on 61 crystals, our DFT code and VASP agreed within 0.05 eV on a centre and 1 point on a share nine times in ten, but another choice of orbitals often changes a share by 10 to 60% of itself, and typically moves a centre by 0.1 eV, or by 0.3 for an early metal's d and 0.7 for a metal's p."}, "notes": ["Our DFT code projects the states on free atoms' orbitals, made orthogonal by Löwdin's method, and our own script averages over energy, so counts and shares are approximate.", "A shell's centre is the mean energy of the middle 80% of its filled states, over all its element's atoms, and its marks are the means around their 10% and 90% points. Its count includes its share of the bonds, so a formally empty shell has one too.", "Energies are from the Fermi level, and states are counted down to −12 eV, or −17 for Ba 5p, In 5s and In 5p. A shell may have gaps between its marks, so its centre is a mean and needn't be a level. Weight in a distant band can pull a mark far out, and the centre too.", "Densities of states are of both spins, and are converged to about 5%, except beside narrow peaks and in dips. Those at the Fermi level are averaged over about 0.1 eV, so beside a steep edge they take in its tail.", "The rest of the states lies in shells that aren't named, such as most elements' outer s, or in no orbital, as between the atoms. Most metals' empty p shells aren't projected on, so their neighbours' counts and shares take in part of that weight.", "The empty d shell of Ba is projected on for the shares, and not for the counts.", "The d shell of Ba is wide enough to take in part of the neighbours' states, so its weight at the Fermi level can be too high.", "These states are calculated without spin–orbit coupling, which would split Au 5d, Ba 5p and In 5p."], "values": {"filled_shells": {"Ba 5p": {"electrons_per_atom": 6.0, "centre_eV": -14.38, "lower_mark_eV": -14.8, "upper_mark_eV": -14.0}, "Au 5d": {"electrons_per_atom": 9.8, "centre_eV": -4.67, "lower_mark_eV": -4.8, "upper_mark_eV": -4.5}, "In 5s": {"electrons_per_atom": 1.5, "centre_eV": -4.94, "lower_mark_eV": -6.0, "upper_mark_eV": -3.2}, "In 5p": {"electrons_per_atom": 3.1, "centre_eV": -1.0, "lower_mark_eV": -4.3, "upper_mark_eV": -0.3}}, "states_at_the_fermi_level_per_eV_per_atom": 0.72, "mean_states_per_eV_per_atom_in_ranges_from_the_fermi_level": {"−1.5 to 0 eV": 0.76, "−0.3 to 0 eV": 0.74, "0 to 0.3 eV": 0.72, "0 to 1.5 eV": 0.92}, "shares_at_the_fermi_level_percent": {"Ba 5d": 63, "In 5p": 12, "In 5s": 1, "Au 5d": 1, "the rest": 22}, "states_at_the_fermi_level_per_eV_per_atom_of_its_element": {"Ba 5d": 0.76, "Au 5d": 0.032, "In 5s": 0.039, "In 5p": 0.44}}, "structure": {"cell": {"a": 7.829, "b": 10.585, "c": 18.475}, "sites": [["Ba", "8i", 0, 0, 0.2058], ["Ba", "16m", 0, 0.1997, 0.4019], ["Au", "8f", 0.25, 0.25, 0.25], ["In", "8g", 0.1854, 0, 0]], "relaxed_in": "r²SCAN", "starting_structure": "a calculated one from the Alexandria database"}, "ground_state": {"method": "r²SCAN", "program": "our DFT code", "energy_above_hull_meV_per_atom": 7, "magnetic_order": "none"}, "notes_on_the_results": {"notes": ["Within 1.5 eV of the Fermi level the density of states, per eV and atom and averaged over about 0.1 eV, is highest (1.19) at −0.50 eV. Within 1.5 eV of the Fermi level it is lowest (0.37) at the lower end of that range."]}, "run_times": {"this_property": ["Our DFT code, r²SCAN single point with density of states, 2 runs (10 atoms, 6×6×6 k-mesh, 11×11×11 k-mesh for the density of states): 46 to 50 s each on 16 vCPUs (AMD EPYC).", "Of these, the runs added for the analysis of the shells (methods run: r²SCAN) used 13 vCPU-minutes.", "Of these, the runs added for the analysis of the Fermi level (methods run: r²SCAN) used 12 vCPU-minutes.", "A calculation may also rest on runs that weren't added for it."]}}